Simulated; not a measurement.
{"formula": "LaInS3", "space_group": "Pnma", "property": "point defect", "of": {"defect": "Mg on In's site"}, "method": {"name": "HSE06 supercell at one k-point, with the atoms held where r²SCAN left them after a search in PBEsol, and corrected for its size", "program": "VASP 6.6.1, with our DFT code for the band gap and the permittivities, and pydefect 0.10.1 for the correction"}, "notes": ["Charges from +3 to −1 were calculated, in a supercell of 80 atoms whose images lie 11.4 Å apart. There, at one mean-value k-point, away from Γ, VASP relaxed 14 defect structures with PBEsol, and then, with r²SCAN, the best at each charge that the defect held. A relaxation stops, often at its first step in the second functional, once it is predicted to gain under 4 meV more in the first or 8 meV in the second, and that gain is counted. One that runs out of steps may have up to 50 meV left. The size correction (after Kumagai and Oba) uses a static permittivity of 24 to 25 by axis.", "This Mg has no valence electron left to give once the defect's charge is −1, so at +1 the further holes are on the host's atoms. Only the nearest neighbours are listed, so longer bonds may be left out.", "The remaining notes are on the crystal's structure and ground state.", "The gap in r²SCAN is typically 20 to 30% too narrow, by our tests."], "caution": "Some of these results are doubtful; see the notes after them.", "structure": {"cell": {"a": 8.061, "b": 4.034, "c": 13.656}, "sites": [["La", "4c", 0.0942, 0.25, 0.1692], ["In", "4c", 0.3387, 0.25, 0.9414], ["S", "4c", 0.1824, 0.25, 0.783], ["S", "4c", 0.3491, 0.25, 0.5118], ["S", "4c", 0.4756, 0.25, 0.1151]], "relaxed_in": "r²SCAN", "starting_structure": "a calculated one from the Open Quantum Materials Database"}, "values": {"host_band_gap_eV": 1.79, "stable_charges": null, "transition_levels": [{"charges": "+1/-1", "above_valence_band_eV": null, "below_conduction_band_eV": null}]}, "ground_state": {"method": "r²SCAN", "program": "our DFT code", "energy_above_hull_meV_per_atom": 20, "magnetic_order": "none"}, "notes_on_the_results": {"notes": ["VASP then ran HSE06 on four of the defect's structures and on the perfect cell, with the atoms held. Those are the states that were stable in r²SCAN or might become so, and the hybrid hasn't tested any other charge. The valence-band top is the perfect cell's highest level, moved by r²SCAN's step from its k-point to the true top, and the gap of 1.8 eV is HSE06's by our DFT code.", "The study in r²SCAN has these doubts. At a charge of +1, but for the move of the valence-band top to HSE06's, holes are bound hardly more deeply than in the perfect crystal, if at all, and may lie on the host. So that charge isn't counted. Whether a charge more positive than −1 is stable isn't known, since that turns on an energy that this method can't give. The hybrid ran only on its structures, so a level beside a charge of +1 isn't settled here either.", "As the Fermi level rises through the gap, the defect's charge seems to go from +1 to −1. (+1/−1) isn't settled, and came out 0.33 eV above the valence-band top and 1.46 eV below the conduction-band bottom. It takes more than one electron at once, but there the charge 0 lies 0.02 eV higher, so near that a negative U isn't shown.", "Counting from the valence-band top, the study from r²SCAN's energies, in the same gap, has (+1/0) unsettled at 0.12 eV; (0/−1) at 0.37 eV. That study's energy at a charge of 0 isn't plain r²SCAN's, whose self-interaction tends to spread a carrier. The trapped hole's energy is taken from its orbital, as calculated in the same structure without that carrier. Not all of that study's levels are settled.", "At a charge of −1, it has 6 S at 2.47 to 2.69 Å, where In had 6 S at 2.50 to 2.70 Å. At a charge of +1, it has 6 S at 2.48 to 3.00 Å, where In had 6 S at 2.50 to 2.70 Å, and one S atom has moved 0.8 Å towards the defect's site, and two S have formed a bond of 2.10 Å.", "With self-interaction taken out, the study in r²SCAN traps a hole 0.37 eV from the valence-band top, at a charge of 0. Methods can differ by half an eV or more on such a carrier, even on one structure.", "Much of the conduction-band bottom lies on La, whose 4f levels r²SCAN misplaces, so the defect's levels are less sure than usual."], "on_the_method": {"known_error": "Only two deep acceptors' levels were checked, which were 0.06 and 0.13 eV deeper than measured."}}, "run_times": {"this_property": ["Our DFT code, r²SCAN single point (20 atoms, 24 k-points): 8 s on 4 vCPUs (AMD EPYC 9R45).", "Our DFT code, HSE06 single point with band energies (20 atoms, 32 k-points, bands at 2 k-points): 3.7 min on 32 vCPUs (Intel Xeon).", "Our DFT code, r²SCAN single point with band energies (20 atoms, 48 k-points, bands at 4 k-points): 32 s on 4 vCPUs (Intel Xeon Platinum 8488C).", "Our DFT code, r²SCAN DFPT Γ-point phonons, permittivity and Born charges with their ground state (20 atoms, 36 k-points, further k-points of its own for the field's response): 98 s on 16 vCPUs (AMD EPYC).", "pydefect, finite-size charge corrections, 27 runs: 2 to 7 s each on 4 vCPUs, summing to 76 s.", "Its runs, timed or not, include those on the perfect crystal, and the semilocal search for the defect's structures."]}}